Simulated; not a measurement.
{"title": "Ga(CH₃)₃(g) + H* → Ga(CH₃)₂* + CH₄(g), at a surface N adatom on H-covered GaN(0001)-2×2 with N adatoms", "sort": "exchange with a surface group", "process": "epitaxy on GaN from the vapour, or its doping, pretreatment or contamination", "equation": "Ga(CH₃)₃(g) + H* → Ga(CH₃)₂* + CH₄(g)", "surface": "H-covered GaN(0001)-2×2 with N adatoms: the face that ends in Ga, with one adatom over a hollow and one rest atom in each 2×2 unit. Each dangling bond bears H. The site is a surface N atom. In the equation, * marks a group on the surface.", "molecules": ["trimethylgallium"], "series": [{"series": "exchange with a surface group, as the face changes (reaction: Ga(CH₃)₃(g) + H* → Ga(CH₃)₂* + CH₄(g); crystal: GaN; cover of the other sites: H)", "what_changes": "the face", "here": "(0001)-2×2 with N adatoms, at a surface N adatom"}, {"series": "exchange with a surface group, as the reaction changes (crystal: GaN; face: (0001)-2×2 with N adatoms; cover of the other sites: H; at a surface N adatom)", "what_changes": "the reaction", "here": "Ga(CH₃)₃(g) + H* → Ga(CH₃)₂* + CH₄(g)"}, {"series": "exchange with a surface group, as the crystal changes (reaction: Ga(CH₃)₃(g) + H* → Ga(CH₃)₂* + CH₄(g); face: (0001)-2×2 with N adatoms; cover of the other sites: H; at a surface N adatom)", "what_changes": "the crystal", "here": "GaN"}], "method": {"slab": "The slab has 8 atomic layers, and was built at the bulk's r²SCAN+rVV10 lattice constants. Its lowest two layers are held, as is the underside's ending of H on three dangling bonds in four and BF₃ on the fourth. The top's reconstruction and cover were chosen, and weren't tested against others. For this record DFT relaxed all but the 45 held atoms of the slab's 126 (Ga₄₈B₃N₅₁H₁₅F₉), in a periodic cell of 11.01 by 11.01 Å at 120° (1.05 nm²) that is 27.5 Å high.", "dft": "Plane-wave PAW DFT in our DFT code, with a cutoff of 570 eV (around which the plane waves fade out), a 2×2 mesh of k-points shifted from Γ by 0.5 and 0.5 of a step, Gaussian smearing of 0.02 eV and a dipole correction. Each gas is one molecule in a box, at the same cutoff. Structures were converged on r²SCAN+rVV10's own forces, to 0.03 eV/Å unless a doubt says otherwise, by our optimiser, in which a learned potential only chooses the next point. Each energy is then a single point with a search for lower electronic states, magnetic ones included. The values in HSE06-D3(BJ), rev-vdW-DF2, RPBE and ωB97M-V are such single points on r²SCAN+rVV10's structures, and not those methods' own minima or saddles. RPBE has no dispersion term, so can put a state that dispersion binds, as it does a large adsorbed molecule, far too high.", "search": "Paths were searched with the potential PET-MAD (PET-MAD-S 1.6, learned from r²SCAN without spin), with D3(BJ) added. From 1 choice of reacting atoms it relaxed 112 poses with the bonds half made, tried to climb from 16 of them to saddles, and drove the bonds from 10 other starts, and found 24 paths, repeats included. 4 of the lowest paths were then tried in DFT. Each saddle has a negative curvature in DFT, and was followed down on both sides. A lower path, or another reaction altogether, may exist. Any barrier between the gas and the path's start wasn't searched for in DFT. For the adsorbed gas, DFT also began from a like step's form, with this step's elements put in and relaxed on a learned potential.", "zero_point_terms": "They are harmonic, from the vibrations of 18 atoms at and around the reacting bonds, with all the others held. Each is for r²SCAN+rVV10's own states, and needn't suit a method whose value is between others.", "warnings": "The optimiser's points go through the program's interface for dynamics, which can warn of a trajectory's energy whenever the search jumps to an unrelated structure. A real change of electronic state at a given structure shows against its single point, and is then listed as a doubt."}, "known_errors": ["This sort of step hasn't been checked against measurements. Where 17 of our saddles' energies from the gas were set against experiments, mostly for small molecules on silicon and metals, r²SCAN+rVV10 was off by 0.38 eV on average (70% of their mean size), and too low in 16. On the same structures the error was 0.30 eV (55%) in rev-vdW-DF2, 0.28 eV (51%) in RPBE.", "In 94 random steps of this kind, a second search with two to four times the tries found a path more than 0.1 eV lower, or one with no barrier, in 6, where barriers averaged 1.0 eV. Six slower ones hadn't ended, and neither search can find a mechanism that wasn't among its routes.", "On our structures, mostly of non-metals, VASP's single points repeated 133 of r²SCAN+rVV10's barriers to 0.008 eV on average (1% of their mean size), and 159 reaction energies to 0.012 eV (1%). A finer k-mesh moved such values by under 0.01 eV on average (under 1%), and by 0.17 eV at most.", "Energies are electronic ones, extrapolated to no smearing, with no zero-point, thermal or entropy terms and no spin–orbit coupling. They hold for this slab and coverage, and the slab's size wasn't varied for this case."], "doubts": ["Some of these results are doubtful; see the notes after them."], "reacting_bonds": {"site_and_mechanism": "the molecule's C atom bonds to the surface group's H atom, and the rest of the molecule stays on the surface", "bonds_to_form": ["C128–H125"], "bonds_to_break": ["Ga127–C128", "N119–H125"], "pairs_that_the_search_drew_together": ["Ga127–N119"]}, "outcome": "Two saddles were found on the path.", "values": [{"quantity": "barrier", "definition": "The energy of saddle 2 less that of intermediate 1. It's the path's largest rise from a minimum to a later saddle.", "eV": {"r²SCAN+rVV10": 1.8, "HSE06-D3(BJ)": 1.88, "rev-vdW-DF2": 1.71, "RPBE": 1.71, "ωB97M-V": 1.98}, "agreement": "The slab's 4 methods with dispersion span 0.27 eV, or 15% of r²SCAN+rVV10's value.", "zero_point_term_to_add_eV": {"r²SCAN+rVV10": -0.15}}, {"quantity": "saddle's energy from the gas", "definition": "The energy of saddle 1 less that of the reactants apart. It's negative where the saddle lies below the gas's level.", "eV": {"r²SCAN+rVV10": -0.11, "HSE06-D3(BJ)": -0.25, "rev-vdW-DF2": 0.12, "RPBE": 1.01, "ωB97M-V": -0.1}, "agreement": "The slab's 4 methods with dispersion disagree on the sign, and span 0.37 eV, or 336% of r²SCAN+rVV10's value. RPBE, without dispersion, has the opposite sign to r²SCAN+rVV10.", "zero_point_term_to_add_eV": {"r²SCAN+rVV10": 0.05}}, {"quantity": "reverse barrier, out of an earlier well", "definition": "The energy of saddle 1 less that of intermediate 1. It's the largest such rise on the way back from the path's end. Intermediate 1 comes before the step's own change is complete, and from the path's end back to it the largest rise is only 0.58 eV in r²SCAN+rVV10.", "eV": {"r²SCAN+rVV10": 2.2, "HSE06-D3(BJ)": 2.26, "rev-vdW-DF2": 2.11, "RPBE": 1.97, "ωB97M-V": 2.26}, "agreement": "The slab's 4 methods with dispersion span 0.15 eV, or 7% of r²SCAN+rVV10's value.", "zero_point_term_to_add_eV": {"r²SCAN+rVV10": -0.04}}, {"quantity": "adsorption energy", "definition": "The energy of the adsorbed complex less that of the reactants apart. It's negative where the gas binds, before it reacts. Only places near the reacting sites were searched.", "eV": {"r²SCAN+rVV10": -0.9, "HSE06-D3(BJ)": -1.05, "rev-vdW-DF2": -0.74, "RPBE": 0.06, "ωB97M-V": -0.86}, "agreement": "The slab's 4 methods with dispersion agree on the sign, and span 0.31 eV, or 34% of r²SCAN+rVV10's value. RPBE, without dispersion, has the opposite sign to r²SCAN+rVV10.", "zero_point_term_to_add_eV": {"r²SCAN+rVV10": 0.03}}, {"quantity": "reaction energy", "definition": "The energy of the products apart less that of the reactants apart. It's negative where the step releases energy. The surface after was relaxed from this path's end, and may not be in its lowest form.", "eV": {"r²SCAN+rVV10": -0.89, "HSE06-D3(BJ)": -0.98, "rev-vdW-DF2": -0.84, "RPBE": -0.52, "ωB97M-V": -0.87}, "agreement": "The slab's 4 methods with dispersion agree on the sign, and span 0.14 eV, or 16% of r²SCAN+rVV10's value. RPBE, without dispersion, has the same sign as r²SCAN+rVV10.", "zero_point_term_to_add_eV": {"r²SCAN+rVV10": -0.01}}, {"quantity": "reaction energy before anything leaves", "definition": "The energy of the path's end less that of the reactants apart.", "eV": {"r²SCAN+rVV10": -1.09, "HSE06-D3(BJ)": -1.21, "rev-vdW-DF2": -1.01, "RPBE": -0.39, "ωB97M-V": -1.1}, "agreement": "The slab's 4 methods with dispersion agree on the sign, and span 0.20 eV, or 18% of r²SCAN+rVV10's value. RPBE, without dispersion, has the same sign as r²SCAN+rVV10.", "zero_point_term_to_add_eV": {"r²SCAN+rVV10": 0.02}}, {"quantity": "desorption energy of what leaves", "definition": "The energy of the products apart less that of the path's end. It includes the surface's relaxation afterwards, and no barrier to it was searched for.", "eV": {"r²SCAN+rVV10": 0.21, "HSE06-D3(BJ)": 0.23, "rev-vdW-DF2": 0.17, "RPBE": -0.13, "ωB97M-V": 0.23}, "agreement": "The slab's 4 methods with dispersion agree on the sign, and span 0.06 eV, or 29% of r²SCAN+rVV10's value. RPBE, without dispersion, has the opposite sign to r²SCAN+rVV10.", "zero_point_term_to_add_eV": {"r²SCAN+rVV10": -0.03}}], "rate_constants": {"about": "log₁₀ of rates in s⁻¹ over one saddle at one site, by harmonic transition-state theory. Each takes its method's energies, and r²SCAN+rVV10's quantum vibrations of the atoms that the zero-point terms cover, with those under 50 cm⁻¹ raised to that. The spread is that of the methods with dispersion. It isn't the whole error, since tunnelling, other paths, anharmonic motion and the other atoms' entropy are left out. None is given where a barrier is too low for the theory, or from a molecule that the method binds by under 3kT. They haven't been checked against measurements, and aren't rates of growth or etching.", "tables": [{"of": "From the gas over saddle 1. It's for a free site and an ideal gas at 1 Torr, and holds while adsorbed molecules mostly desorb again. None is given where they would mostly fill the site.", "rates": [{"celsius": 700, "log10_per_second": {"r²SCAN+rVV10": 0.2, "HSE06-D3(BJ)": 0.9, "rev-vdW-DF2": -1.1, "RPBE": -5.7, "ωB97M-V": 0.1}, "spread_in_decades": 2.0}, {"celsius": 900, "log10_per_second": {"r²SCAN+rVV10": 0.2, "HSE06-D3(BJ)": 0.8, "rev-vdW-DF2": -0.8, "RPBE": -4.6, "ωB97M-V": 0.2}, "spread_in_decades": 1.6}, {"celsius": 1100, "log10_per_second": {"r²SCAN+rVV10": 0.3, "HSE06-D3(BJ)": 0.8, "rev-vdW-DF2": -0.6, "RPBE": -3.8, "ωB97M-V": 0.2}, "spread_in_decades": 1.4}]}, {"of": "From intermediate 1 over saddle 2.", "rates": [{"celsius": 700, "log10_per_second": {"r²SCAN+rVV10": 4.9, "HSE06-D3(BJ)": 4.6, "rev-vdW-DF2": 5.4, "RPBE": 5.4, "ωB97M-V": 4.0}, "spread_in_decades": 1.4}, {"celsius": 900, "log10_per_second": {"r²SCAN+rVV10": 6.4, "HSE06-D3(BJ)": 6.1, "rev-vdW-DF2": 6.8, "RPBE": 6.8, "ωB97M-V": 5.7}, "spread_in_decades": 1.1}, {"celsius": 1100, "log10_per_second": {"r²SCAN+rVV10": 7.5, "HSE06-D3(BJ)": 7.2, "rev-vdW-DF2": 7.9, "RPBE": 7.8, "ωB97M-V": 6.8}, "spread_in_decades": 1.1}]}, {"of": "Backwards from intermediate 1 over saddle 1.", "rates": [{"celsius": 700, "log10_per_second": {"r²SCAN+rVV10": 2.2, "HSE06-D3(BJ)": 1.9, "rev-vdW-DF2": 2.7, "RPBE": 3.4, "ωB97M-V": 1.9}, "spread_in_decades": 0.8}, {"celsius": 900, "log10_per_second": {"r²SCAN+rVV10": 4.2, "HSE06-D3(BJ)": 3.9, "rev-vdW-DF2": 4.6, "RPBE": 5.2, "ωB97M-V": 3.9}, "spread_in_decades": 0.7}, {"celsius": 1100, "log10_per_second": {"r²SCAN+rVV10": 5.5, "HSE06-D3(BJ)": 5.3, "rev-vdW-DF2": 5.9, "RPBE": null, "ωB97M-V": 5.3}, "spread_in_decades": 0.6}]}]}, "notes": ["Where two minima follow each other on the path, the saddle between them wasn't located. They can differ in conformation or in bonding.", "The first path began above the adsorbed complex, and had its top at +0.51 eV from the reactants apart in r²SCAN+rVV10. So the potential also drove the step's bonds from that complex, and DFT tried the lowest of those paths. This record gives the second path. The first's last energy is -0.89 eV."], "states": {"about": "All of these are r²SCAN+rVV10's, unless a key names another method. An atom's number is its place in the cell, and a bonded neighbour is any atom within about 1.3 times the sum of the covalent radii, which at a saddle can be a mere contact. Energies count from the surface before the step, with any arriving gas far away. An imaginary wavenumber is from DFT's curvature along a direction that the optimiser's model gave, so its size is a lower limit. Stiff vibrations are the harmonic ones above 1300 cm⁻¹, of the atoms around the reacting bonds alone. A slab's gap and edges are those of the whole thin slab at its k-points, surface states and underside included, so they aren't the material's own. Those points omit Γ, so they can overstate even the slab's gap, and serve only to compare states. Where a molecule has no bound empty level, its LUMO is a state of its box. The dipole is the whole cell's, and is positive where its positive end is on top.", "in_order": [{"state": "the surface before the step", "is": "a minimum", "lengths_Å": {"N119–H125": 1.02}, "stiff_vibrations_per_cm": [3512], "bonded_neighbours_Å": {"N119": "H125 1.02, Ga10 2.06, Ga7 2.06, Ga6 2.06", "H125": "N119 1.02"}, "bader_charges_e": {"N119": -1.41, "H125": 0.37}, "gap_eV": {"r²SCAN+rVV10": 2.74, "HSE06-D3(BJ)": 3.58}, "band_edges_from_the_vacuum_eV": {"r²SCAN+rVV10": {"highest_filled": -5.55, "lowest_empty": -2.81}, "HSE06-D3(BJ)": {"highest_filled": -6.02, "lowest_empty": -2.44}}, "dipole_e_Å": 1.57}, {"state": "the arriving gas", "is": "a molecule of GaC₃H₉", "lengths_Å": {"Ga127–C128": 1.96}, "bonded_neighbours_Å": {"Ga127": "C136 1.96, C128 1.96, C132 1.96", "C128": "H131 1.09, H130 1.09, H129 1.09, Ga127 1.96"}, "bader_charges_e": {"Ga127": 1.31, "C128": -0.41}, "homo_lumo_gap_eV": {"r²SCAN+rVV10": 5.44, "HSE06-D3(BJ)": 6.18}}, {"state": "the adsorbed complex", "is": "a minimum off the path, the lowest that was found with the gas whole, which may lie at another site", "energy_eV": -0.9, "lengths_Å": {"Ga127–C128": 1.98, "Ga127–H124": 1.81, "Ga127–Ga12": 3.4}, "bonded_neighbours_Å": {"Ga12": "H124 1.60, N14 1.91, N22 1.91, N23 1.91", "H124": "Ga12 1.60, Ga127 1.81", "Ga127": "H124 1.81, C128 1.98, C136 1.98, C132 1.98", "C128": "H129 1.09, H130 1.09, H131 1.09, Ga127 1.98"}, "bader_charges_e": {"Ga12": 1.58, "H124": -0.48, "Ga127": 1.3, "C128": -0.4, "sum over the atoms from the gas": -0.13}, "gap_eV": {"r²SCAN+rVV10": 2.77, "HSE06-D3(BJ)": 3.62}, "dipole_e_Å": 1.28, "other_bonds_since_the_reactants": "H124–Ga127 formed"}, {"state": "the path's start", "is": "a minimum", "energy_eV": -0.6, "lengths_Å": {"C128–H125": 2.64, "Ga127–C128": 1.99, "N119–H125": 1.02, "Ga127–N119": 2.1}, "bonded_neighbours_Å": {"N119": "H125 1.02, Ga10 1.99, Ga7 2.00, Ga127 2.10", "H125": "N119 1.02", "Ga127": "C128 1.99, C132 2.00, C136 2.01, N119 2.10", "C128": "H131 1.09, H130 1.09, H129 1.09, Ga127 1.99"}, "bader_charges_e": {"N119": -1.41, "H125": 0.33, "Ga127": 1.39, "C128": -0.4, "sum over the atoms from the gas": -0.13}, "gap_eV": {"r²SCAN+rVV10": 1.92, "HSE06-D3(BJ)": 2.79}, "dipole_e_Å": 0.83, "other_bonds_since_the_reactants": "Ga6–N119 parted"}, {"state": "saddle 1", "is": "a saddle", "energy_eV": -0.11, "lengths_Å": {"C128–H125": 2.02, "Ga127–C128": 2.22, "N119–H125": 1.01, "Ga127–N119": 2.04}, "angles_deg": {"Ga127–C128–H125": 61, "N119–H125–C128": 134}, "imaginary_wavenumber_per_cm": 290, "bonded_neighbours_Å": {"N119": "H125 1.01, Ga7 2.04, Ga10 2.04, Ga127 2.04", "H125": "N119 1.01", "Ga127": "C132 1.96, C136 1.96, C128 2.22, N119 2.04", "C128": "H131 1.09, H130 1.09, H129 1.09, Ga127 2.22, Ga6 2.46"}, "bader_charges_e": {"N119": -1.37, "H125": 0.27, "Ga127": 1.39, "C128": -0.51}, "gap_eV": {"r²SCAN+rVV10": 2.8, "HSE06-D3(BJ)": 3.61}, "dipole_e_Å": 1.19, "other_bonds_since_the_reactants": "Ga6–C128 formed, and Ga6–N119 parted"}, {"state": "intermediate 1", "is": "a minimum", "energy_eV": -2.31, "lengths_Å": {"C128–H125": 2.28, "Ga127–C128": 4.68, "N119–H125": 1.02, "Ga127–N119": 1.96}, "bonded_neighbours_Å": {"N119": "H125 1.02, Ga127 1.96, Ga10 2.05, Ga7 2.05", "H125": "N119 1.02", "Ga127": "H124 1.78, N119 1.96, C132 1.97, C136 1.97", "C128": "H130 1.09, H129 1.09, H131 1.10, Ga6 1.99"}, "bader_charges_e": {"N119": -1.46, "H125": 0.37, "Ga127": 1.38, "C128": -0.42}, "gap_eV": {"r²SCAN+rVV10": 2.85, "HSE06-D3(BJ)": 3.71}, "dipole_e_Å": 1.49, "other_bonds_since_the_reactants": "Ga6–C128 and H124–Ga127 formed, and Ga6–N119 parted"}, {"state": "intermediate 2", "is": "a minimum", "energy_eV": -2.27, "lengths_Å": {"C128–H125": 2.46, "Ga127–C128": 4.87, "N119–H125": 1.02, "Ga127–N119": 1.96}, "other_bonds_since_the_reactants": "Ga6–C128 and H124–Ga127 formed, and Ga6–N119 parted"}, {"state": "saddle 2", "is": "a saddle", "energy_eV": -0.51, "lengths_Å": {"C128–H125": 1.26, "Ga127–C128": 4.14, "N119–H125": 1.57, "Ga127–N119": 1.88}, "angles_deg": {"Ga127–C128–H125": 27, "N119–H125–C128": 172}, "imaginary_wavenumber_per_cm": 740, "bonded_neighbours_Å": {"N119": "Ga127 1.88, Ga10 1.98, Ga7 1.98", "H125": "C128 1.26", "Ga127": "N119 1.88, C136 1.97, C132 1.97", "C128": "H131 1.09, H129 1.09, H130 1.10, H125 1.26, Ga6 2.27"}, "bader_charges_e": {"N119": -1.55, "H125": 0.31, "Ga127": 1.39, "C128": -0.4}, "gap_eV": {"r²SCAN+rVV10": 2.3, "HSE06-D3(BJ)": 3.16}, "dipole_e_Å": 1.45, "other_bonds_since_the_reactants": "Ga6–C128 formed, and Ga6–N119 parted"}, {"state": "the path's end", "is": "a minimum", "energy_eV": -1.09, "lengths_Å": {"C128–H125": 1.09, "Ga127–C128": 4.1, "N119–H125": 3.33, "Ga127–N119": 1.86}, "bonded_neighbours_Å": {"N119": "Ga127 1.86, Ga10 2.05, Ga7 2.05, Ga6 2.10", "H125": "C128 1.09", "Ga127": "N119 1.86, C132 1.96, C136 1.96", "C128": "H130 1.09, H131 1.09, H129 1.09, H125 1.09"}, "bader_charges_e": {"N119": -1.58, "H125": -0.02, "Ga127": 1.39, "C128": 0.0}, "gap_eV": {"r²SCAN+rVV10": 2.75, "HSE06-D3(BJ)": 3.6}, "dipole_e_Å": 1.58}, {"state": "the surface after the step", "is": "a minimum", "lengths_Å": {"Ga127–N119": 1.86}, "bonded_neighbours_Å": {"N119": "Ga127 1.86, Ga10 2.05, Ga7 2.05, Ga6 2.10", "Ga127": "N119 1.86, C136 1.96, C132 1.96"}, "bader_charges_e": {"N119": -1.58, "Ga127": 1.39}, "gap_eV": {"r²SCAN+rVV10": 2.73, "HSE06-D3(BJ)": 3.58}, "band_edges_from_the_vacuum_eV": {"r²SCAN+rVV10": {"highest_filled": -5.59, "lowest_empty": -2.86}, "HSE06-D3(BJ)": {"highest_filled": -6.06, "lowest_empty": -2.49}}, "dipole_e_Å": 1.55}, {"state": "the leaving gas", "is": "a molecule of CH₄", "lengths_Å": {"C128–H125": 1.09}, "bonded_neighbours_Å": {"H125": "C128 1.09", "C128": "H130 1.09, H129 1.09, H125 1.09, H131 1.09"}, "bader_charges_e": {"H125": 0.0, "C128": 0.02}, "homo_lumo_gap_eV": {"r²SCAN+rVV10": 9.74, "HSE06-D3(BJ)": 10.18}}]}, "structures": {"about": "Positions in Å of the reacting groups and the atoms that hold them, with the vacuum along +z. The slab is periodic in its plane, so two bonded atoms may be printed a cell apart. The minima and saddles are r²SCAN+rVV10's.", "the path's start": "Ga6 3.68 3.15 16.11; Ga7 1.08 4.85 16.52; Ga10 3.51 6.26 16.52; N119 2.46 5.27 17.90; H125 2.94 4.47 18.33; Ga127 1.77 6.01 19.74; C128 2.50 4.60 20.93; H129 2.13 3.61 20.66; H130 3.60 4.57 20.89; H131 2.23 4.77 21.97; C132 2.63 7.81 19.92; H133 3.35 7.81 20.74; H134 1.91 8.61 20.09; H135 3.18 8.06 19.00; C136 -0.21 5.83 19.47; H137 -0.78 6.06 20.38; H138 -0.46 4.80 19.19; H139 -0.58 6.51 18.69", "saddle 1": "Ga6 3.73 3.08 16.37; Ga7 1.04 4.89 16.49; Ga10 3.50 6.30 16.49; N119 2.40 5.37 17.93; H125 2.90 4.51 17.71; Ga127 2.73 4.75 19.84; C128 3.74 3.05 18.83; H129 2.77 2.79 18.40; H130 4.44 3.77 18.40; H131 4.24 2.18 19.25; C132 4.08 5.94 20.64; H133 4.50 5.53 21.55; H134 3.63 6.91 20.88; H135 4.89 6.11 19.93; C136 1.02 4.16 20.59; H137 1.14 3.58 21.51; H138 0.49 3.53 19.87; H139 0.38 5.02 20.82", "saddle 2": "Ga6 3.68 3.16 16.38; Ga7 1.09 4.86 16.51; Ga10 3.50 6.25 16.51; N119 2.41 5.35 17.91; H125 3.18 4.02 18.22; Ga127 1.73 6.56 19.18; C128 3.77 3.00 18.64; H129 3.29 2.02 18.57; H130 3.57 3.35 19.66; H131 4.86 2.92 18.57; C132 3.04 7.83 19.95; H133 3.59 7.36 20.76; H134 2.55 8.72 20.35; H135 3.77 8.14 19.20; C136 0.00 6.08 19.99; H137 0.15 5.41 20.84; H138 -0.64 5.56 19.28; H139 -0.53 6.96 20.35", "the path's end": "Ga6 3.58 3.34 16.44; Ga7 1.09 4.77 16.44; Ga10 3.58 6.21 16.44; N119 2.73 4.80 17.68; H125 4.22 2.25 19.20; Ga127 2.64 4.95 19.53; C128 4.70 1.40 19.70; H129 4.20 0.48 19.40; H130 4.63 1.53 20.77; H131 5.75 1.36 19.40; C132 4.08 5.92 20.43; H133 4.44 5.40 21.32; H134 3.71 6.90 20.75; H135 4.93 6.08 19.75; C136 1.05 4.21 20.40; H137 1.30 3.66 21.31; H138 0.50 3.55 19.73; H139 0.39 5.03 20.70"}, "notes_on_the_results": {"doubts": ["The barrier counts from a well 1.41 eV below the whole adsorbed gas, in which a ligand has passed to the surface (Ga6–C128 formed). It isn't that of a direct exchange."]}, "run_times": ["relaxations with the learned potential PET-MAD and D3(BJ) (126 atoms): 47 s on 8 vCPUs (AMD EPYC).", "search for the step's paths with the learned potential PET-MAD and D3(BJ) (139 atoms): 1,942 s on 16 vCPUs (AMD EPYC).", "r²SCAN+rVV10 relaxation in our DFT code, with the learned potential PET-MAD choosing the steps, 6 runs (126 to 139 atoms): 64 to 329 s each on 16 vCPUs (AMD EPYC, AMD EPYC 9755, Intel Xeon).", "r²SCAN+rVV10 single point in our DFT code, with a search for lower electronic states, 15 runs (126 to 139 atoms): 110 to 462 s each on 16 vCPUs (AMD EPYC, AMD EPYC 9755, Intel Xeon 6975P-C, Intel Xeon Platinum 8488C).", "r²SCAN+rVV10 relaxation of a molecule in our DFT code, with the learned potential PET-MAD choosing the steps, 3 runs (5 to 13 atoms): 24 to 36 s each on 8 vCPUs (AMD EPYC, AMD EPYC 9755).", "r²SCAN+rVV10 single point of a molecule in our DFT code, with a search for lower electronic states, 3 runs (5 to 13 atoms): 25 to 30 s each on 8 vCPUs (AMD EPYC, AMD EPYC 9755).", "r²SCAN+rVV10 search for saddles and their ends in our DFT code, with the learned potential PET-MAD choosing the steps, 4 runs (139 atoms): 1,409 to 10,042 s each on 16 vCPUs (AMD EPYC 9755, Intel Xeon).", "rev-vdW-DF2 single point of a molecule in our DFT code, with a search for lower electronic states, 3 runs (5 to 13 atoms): 18 to 36 s each on 8 vCPUs (AMD EPYC, AMD EPYC 9755).", "RPBE single point of a molecule in our DFT code, with a search for lower electronic states, 3 runs (5 to 13 atoms): 12 to 21 s each on 8 vCPUs (AMD EPYC, AMD EPYC 9755).", "HSE06-D3(BJ) single point of a molecule in our DFT code, with a search for lower electronic states, 3 runs (5 to 13 atoms): 22 to 51 s each on 8 vCPUs (AMD EPYC, AMD EPYC 9755).", "ωB97M-V single point of a molecule in our DFT code, with a search for lower electronic states, 3 runs (5 to 13 atoms): 48 to 107 s each on 8 vCPUs (AMD EPYC, AMD EPYC 9755).", "rev-vdW-DF2 single point in our DFT code, with a search for lower electronic states (126 atoms): 88 s on 16 vCPUs (AMD EPYC).", "RPBE single point in our DFT code, with a search for lower electronic states (126 atoms): 124 s on 16 vCPUs (AMD EPYC).", "HSE06-D3(BJ) single point in our DFT code, with a search for lower electronic states (126 atoms): 30 s on one H200.", "ωB97M-V single point in our DFT code, with a search for lower electronic states (126 atoms): 78 s on one H200.", "rev-vdW-DF2 single points on 5 structures in our DFT code, with a search for lower electronic states (139 atoms): 1,193 s on 16 vCPUs (AMD EPYC 9755).", "RPBE single points on 5 structures in our DFT code, with a search for lower electronic states (139 atoms): 672 s on 16 vCPUs (Intel Xeon 6975P-C).", "HSE06-D3(BJ) single points on 5 structures in our DFT code, with a search for lower electronic states (139 atoms): 129 s on one H100.", "ωB97M-V single points on 5 structures in our DFT code, with a search for lower electronic states (139 atoms): 326 s on one H100.", "r²SCAN+rVV10 force constants by finite differences in our DFT code, 12 runs (126 to 139 atoms): 408 to 5,101 s each on 16 vCPUs (AMD EPYC, AMD EPYC 9755, Intel Xeon, Intel Xeon 6975P-C).", "r²SCAN+rVV10 force constants by finite differences in our DFT code, 3 runs (5 to 13 atoms): 91 to 447 s each on 8 vCPUs (AMD EPYC, AMD EPYC 9755).", "search for paths from the adsorbed complex with the learned potential PET-MAD and D3(BJ) (139 atoms): 2,529 s on 8 vCPUs (AMD EPYC 9755).", "r²SCAN+rVV10 search for a saddle in our DFT code, with the learned potential PET-MAD choosing the steps (139 atoms): 414 s on 16 vCPUs (AMD EPYC 9755).", "rev-vdW-DF2 single points on 7 structures in our DFT code, with a search for lower electronic states (139 atoms): 1,876 s on 16 vCPUs (AMD EPYC 9755).", "RPBE single points on 7 structures in our DFT code, with a search for lower electronic states (139 atoms): 1,535 s on 16 vCPUs (AMD EPYC 9755).", "HSE06-D3(BJ) single points on 7 structures in our DFT code, with a search for lower electronic states (139 atoms): 182 s on one H100.", "ωB97M-V single points on 7 structures in our DFT code, with a search for lower electronic states (139 atoms): 465 s on one H100."]}